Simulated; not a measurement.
{"formula": "Pt12Si5", "space_group": "I4/m", "property": "surface energy and work function", "of": {"face": "(1 0 0)", "termination": "half a plane of Si, with Pt at 0.52 Å beneath it as cut"}, "method": {"name": "r²SCAN on a slab", "program": "dft"}, "notes": ["The cut leaves half of one plane on each side, and a face that ends in a whole plane can have very different values.", "The cut breaks 22.8 Pt–Si (2.41 to 2.64 Å) and 19.0 Pt–Pt (2.74 to 2.87 Å) bonds per nm², for the two new faces together.", "The slab is bare and stoichiometric. A learned potential (PET-OMat) chose its cut and starting positions, from which r²SCAN relaxed it, with its middle held.", "The values leave out spin–orbit coupling.", "The remaining notes are on the crystal's structure and ground state.", "A real form can lie above another if it is made at high pressure or temperature. DFT can also misrank two forms, as r²SCAN puts rutile above anatase, and hcp Co above bcc."], "caution": "Some of these results are doubtful; see the notes after them.", "structure": {"cell": {"a": 9.53, "c": 5.527}, "sites": [["Pt", "8h", 0.0552, 0.3674, 0], ["Pt", "16i", 0.1217, 0.8255, 0.2499], ["Si", "2a", 0, 0, 0], ["Si", "8h", 0.1967, 0.5768, 0]], "relaxed_in": "r²SCAN", "starting_structure": "a calculated one from the Materials Project", "slab": {"atoms": 102, "thickness_A": 14.3, "surface_cell": {"a": 9.53, "b": 11.05, "gamma": 90.0}}}, "values": {"surface_energy_J_per_m2": null, "work_function_eV": null}, "ground_state": {"method": "r²SCAN", "program": "dft", "energy_above_hull_meV_per_atom": 122, "magnetic_order": "none"}, "notes_on_the_results": {"notes": ["More than 3.5 Å below the face, neighbouring atoms move 0.7 Å against each other as the slab relaxes, so it may no longer be a piece of this crystal. So its figures are unreliable, and none is given as a value.", "The remaining notes are on the crystal's structure and ground state.", "Another structure of this formula, one from the Materials Project in space group P4/n, lies 30 meV per atom below the crystal."], "on_the_method": {"known_error": "None applies, since it gives no value."}}, "run_times": {"this_property": ["The learned potential PET-OMat, first guess at the structure, which DFT may not use (17 atoms): 12 s on 4 vCPUs (AMD EPYC).", "The learned potential PET-OMat, screening and relaxations of candidate slabs, 3 runs (at most 112 atoms): from 4.6 min (1 face) to 8.2 min (13 faces) on 16 vCPUs (AMD EPYC), summing to 19 min.", "r²SCAN relaxation in a fixed cell, 2 runs (cell with vacuum): 36 s (34 atoms, 49 k-points, 4 steps) and 2.4 min (51 atoms, 25 k-points, 5 steps) on 16 vCPUs (AMD EPYC).", "r²SCAN single point, 3 runs: from 43 s (17 atoms, 10×10×10 k-mesh) to 5.2 min (17 atoms, 896 k-points) on 4 vCPUs, summing to 8.6 min.", "r²SCAN single point (51 atoms, 64 k-points, cell with vacuum): 2.5 min on 16 vCPUs (AMD EPYC).", "r²SCAN relaxation in a fixed cell, 2 runs (cell with vacuum): 83 s (51 atoms, 28 k-points, 5 steps) and 6.4 min (102 atoms, 16 k-points, 7 steps) on 16 vCPUs (AMD EPYC).", "r²SCAN single point, 4 runs: from 71 s (17 atoms, 840 k-points) to 3.4 min (102 atoms, 30 k-points, cell with vacuum) on 16 vCPUs (AMD EPYC), summing to 8.3 min.", "Together these used 11 vCPU-hours.", "These runs were for 4 cuts of its faces together."]}}